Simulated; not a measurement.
{"formula": "CsUOSe2", "space_group": "P2_1/m", "property": "magnetic ground state among collinear orders", "method": {"name": "r²SCAN+rVV10", "program": "dft", "known_error": "On compounds of Ce, Yb and the actinides in our tests, it told rightly whether a magnet has a net moment or is an antiferromagnet in 29 of 41, and gave moments to 30 of 43 that have no magnetic order. Its competing phases and elements may have used any of our builds. Put on one zero, their energies agreed within 0.13 meV per atom in nine of ten, but about one magnetic run in fifty ended in another state."}, "notes": ["The moments are spins alone, and a site's is that within a sphere whose radius is about 0.4 of its atom's shortest bond.", "A label such as Se2 counts that element's sites, in the structure's order.", "The values with spin–orbit coupling rest on a further run, with no atom moved and the spins started along c. All the others leave it out. A small change in an actinide's spin doesn't show that the coupling matters little.", "A partly filled 5f shell has several states in r²SCAN, and a calculation can end in one that is up to 0.1 eV per atom above the lowest, with another gap and another ranking of the magnetic orders.", "The moments on uranium are the spins alone, without the orbital moment, which opposes the spin and is usually as large or larger. The real moments on uranium, and their order, may be quite different, or they may vanish.", "r²SCAN puts the filled 5f levels of uranium too high and the empty ones too low, so the real gap may be much wider than r²SCAN's.", "With spin–orbit coupling a gap in r²SCAN+rVV10 is usually too narrow, so it needn't be nearer the real one than the gap without."], "caution": "Some of these results are doubtful; see the notes after them.", "structure": {"cell": {"a": 7.938, "b": 4.278, "c": 9.516, "beta": 105.15}, "sites": [["Cs", "2e", 0.1868, 0.25, 0.3202], ["U", "2e", 0.3129, 0.25, 0.8342], ["O", "2e", 0.074, 0.25, 0.7833], ["Se", "2e", 0.665, 0.25, 0.3505], ["Se", "2e", 0.681, 0.25, 0.9574]], "relaxed_in": "r²SCAN+rVV10", "starting_structure": "a calculated one from the Alexandria database"}, "values": {"magnetic_order": "antiferromagnetic", "kind_of_order_is_decided_in_this_method": true, "net_moment_μB_per_formula_unit": 0.0, "site_moments_μB": {"U": [0.84, -0.84], "O": [0.06, -0.06], "Se2": [0.04, -0.04]}, "with_spin_orbit": {"sizes_of_spin_moments_μB": {"U": 0.76}}, "without_it_on_the_same_k_points": {"sizes_of_spin_moments_μB": {"U": 0.84}}, "list_of_orders": [{"order": "the ground state's order (spins opposed in all of the U–U pairs at 4.28 Å, half at 4.30 Å, half at 6.89 Å and half at 7.29 Å)", "energy_meV_per_magnetic_atom": -4.0}, {"order": "spins opposed in none of the U–U pairs at 4.28 Å, all at 4.30 Å, all at 6.89 Å and all at 7.29 Å", "energy_meV_per_magnetic_atom": -1.1}, {"order": "spins opposed in none of the U–U pairs at 4.28 Å, all at 4.30 Å, none at 6.89 Å and none at 7.29 Å", "energy_meV_per_magnetic_atom": -1.1}, {"order": "spins opposed in none of the U–U pairs at 4.28 Å, all at 4.30 Å, none at 6.89 Å and all at 7.29 Å", "energy_meV_per_magnetic_atom": -1.1}, {"order": "parallel spins", "energy_meV_per_magnetic_atom": 0}]}, "ground_state": {"method": "r²SCAN+rVV10", "program": "dft", "energy_above_hull_meV_per_atom": 64}, "notes_on_the_results": {"notes": ["By their coarse meshes of k-points, the list's energies can be several meV off.", "Spins are opposed in all of the U–U pairs at 4.28 Å and in half at 4.30 Å. The spins form alternating (012) layers, 3.1 Å apart.", "This is the lowest state found from ten collinear starts. The list's distances and energies, per U, are from rougher runs with fewer k-points, on the structure relaxed from parallel spins. With the full k-points, and relaxed only where that promised a gain, this state lies 4.0 meV per U below parallel spins. Relaxing this order promised next to no gain, so its structure is the one to which the parallel start relaxed. The list leaves out further states, from −1.0 up."]}}